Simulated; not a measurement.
{"formula": "KLi3Pa2S6", "space_group": "C2/m", "property": "magnetic ground state among collinear orders", "method": {"name": "r²SCAN", "program": "dft", "known_error": "On compounds of Ce, Yb and the actinides in our tests, it told rightly whether a magnet has a net moment or is an antiferromagnet in 29 of 41, and gave moments to 30 of 43 that have no magnetic order. Its competing phases and elements may have used any of our builds. Put on one zero, their energies agreed within 0.13 meV per atom in nine of ten, but about one magnetic run in fifty ended in another state."}, "notes": ["The moments are spins alone, and a site's is that within a sphere whose radius is about 0.4 of its atom's shortest bond.", "The values with spin–orbit coupling rest on a further run, with no atom moved and the spins started along c. All the others leave it out.", "Few compounds of Pa have been made, so a missing competing phase is likelier than usual.", "A partly filled 5f shell has several states in r²SCAN, and a calculation can end in one that is up to 0.1 eV per atom above the lowest, with another gap and another ranking of the magnetic orders.", "The moments on protactinium are the spins alone, without the orbital moment, which opposes the spin and is usually as large or larger. The real moments on protactinium, and their order, may be quite different, or they may vanish.", "r²SCAN puts the filled 5f levels of protactinium too high and the empty ones too low, so the real gap may be much wider than r²SCAN's.", "With spin–orbit coupling a gap in r²SCAN is usually too narrow, so it needn't be nearer the real one than the gap without."], "caution": "Some of these results are doubtful; see the notes after them.", "values": {"magnetic_order": "ferromagnetic", "kind_of_order_is_decided_in_this_method": false, "net_moment_μB_per_formula_unit": 2.0, "magnetisation_T": 0.08, "site_moments_μB": {"Pa": 0.88}, "with_spin_orbit": {"sizes_of_spin_moments_μB": {"Pa": 0.79}, "net_spin_moment_μB_per_formula_unit": 1.84}, "without_it_on_the_same_k_points": {"sizes_of_spin_moments_μB": {"Pa": 0.88}, "net_spin_moment_μB_per_formula_unit": 2.0}, "list_of_orders": [{"order": "spins opposed in none of the Pa–Pa pairs at 4.09 Å, none at 4.29 Å, none at 6.48 Å and all at 7.28 Å", "energy_meV_per_magnetic_atom": 0.0}, {"order": "parallel spins", "energy_meV_per_magnetic_atom": 0}, {"order": "spins opposed in none of the Pa–Pa pairs at 4.09 Å, none at 4.29 Å, all at 6.48 Å and all at 7.28 Å", "energy_meV_per_magnetic_atom": 0.3}, {"order": "spins opposed in none of the Pa–Pa pairs at 4.09 Å, none at 4.29 Å, all at 6.48 Å and none at 7.28 Å", "energy_meV_per_magnetic_atom": 0.4}, {"order": "spins opposed in all of the Pa–Pa pairs at 4.09 Å, half at 4.29 Å, none at 6.48 Å and half at 7.28 Å", "energy_meV_per_magnetic_atom": 1.9}]}, "structure": {"cell": {"a": 16.084, "b": 4.09, "c": 9.019, "beta": 99.26}, "sites": [["K", "2a", 0, 0, 0], ["Li", "2c", 0, 0, 0.5], ["Li", "4i", 0.3489, 0, 0.2644], ["Pa", "4i", 0.3365, 0, 0.6684], ["S", "4i", 0.1622, 0, 0.5522], ["S", "4i", 0.1951, 0, 0.1537], ["S", "4i", 0.4996, 0, 0.7224]], "relaxed_in": "r²SCAN", "starting_structure": "a calculated one from the Alexandria database"}, "ground_state": {"method": "r²SCAN", "program": "dft", "energy_above_hull_meV_per_atom": 77}, "notes_on_the_results": {"notes": ["By their coarse meshes of k-points, the list's energies can be several meV off.", "The magnetic order is undecided, since the lowest states are too close to rank with confidence. One of them has opposed spins and no net moment, and the values are for another.", "This is the lowest state found from 14 collinear starts. The list's distances and energies, per Pa, are from rougher runs with fewer k-points, on the structure relaxed from parallel spins. With the full k-points, and relaxed only where that promised a gain, the best other state lies within 0.1 meV per Pa of it. In the rougher runs, an opposed order at +1.9 meV per Pa has a gap in r²SCAN that is 0.15 eV wider than parallel spins'. The list leaves out further states, from +1.0 up.", "A run with spin–orbit coupling can settle in several states, so it was started both afresh and from the saved density of a run without the coupling. The start from the density gives the values with the coupling, since it ended 52 meV per Pa atom below the fresh start, which had a gap of 0.18 eV. These starts can't rule out a still lower state. Each run that read the density was on the DFT code, and its time includes a repeat of the run that saved it."]}}